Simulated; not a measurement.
{"formula": "YPd5Au2", "space_group": "Pbam", "property": "Bader charges", "method": {"name": "r²SCAN, with Bader's analysis of the density", "program": "our DFT code", "known_error": "In our tests on over 100 crystals, our DFT code's and VASP's mean charges of an element differed by 0.01 e in the median, and by about 0.3 e at most, in perchlorates, where our DFT code's match a calculation with all the electrons."}, "notes": ["Sites are numbered by element in the order of the structure's list, and are given only where an element's atoms differ by 0.05 e or more.", "A Bader charge is not an oxidation state: in a salt it's usually smaller, and in an alloy it also counts how the atoms share the space.", "Our own script averages the atoms' charges, and gives any maximum of the density on a bond between two like atoms of a non-metal or metalloid to those atoms.", "Electrons between the atoms, as in an electride, count as an atom's unless the density has a maximum there.", "The values leave out spin–orbit coupling."], "values": {"mean_charges_e": {"Y": 1.77, "Pd": -0.19, "Au": -0.41}, "charges_of_unlike_sites_e": {"Pd1": -0.22, "Pd2": -0.14, "Pd3": -0.23}, "mean_basin_volumes_Å3": {"Y": 12.8, "Pd": 16.5, "Au": 19.0}}, "structure": {"cell": {"a": 5.674, "b": 11.364, "c": 4.141}, "sites": [["Y", "2a", 0, 0, 0], ["Pd", "2c", 0, 0.5, 0], ["Pd", "4g", 0.0207, 0.2498, 0], ["Pd", "4h", 0.2397, 0.8752, 0.5], ["Au", "4h", 0.2283, 0.6301, 0.5]], "relaxed_in": "r²SCAN", "starting_structure": "a calculated one from the Alexandria database"}, "ground_state": {"method": "r²SCAN", "program": "our DFT code", "energy_above_hull_meV_per_atom": 7, "magnetic_order": "none"}, "run_times": {"this_property": ["Our DFT code, r²SCAN single point with Bader charges (16 atoms, 324 k-points): 23 s on 16 vCPUs (Intel Xeon)."]}}